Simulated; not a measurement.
{"formula": "InAlN2", "space_group": "I-42d", "property": "Bader charges", "method": {"name": "r²SCAN, with Bader's analysis of the density", "program": "our DFT code", "known_error": "In our tests on over 100 crystals, our DFT code's and VASP's mean charges of an element differed by 0.01 e in the median, and by about 0.3 e at most, in perchlorates, where our DFT code's match a calculation with all the electrons."}, "notes": ["A Bader charge is not an oxidation state: in a salt it's usually smaller, and in an alloy it also counts how the atoms share the space.", "Our own script averages the atoms' charges, and gives any maximum of the density on a bond between two like atoms of a non-metal or metalloid to those atoms.", "The remaining notes are on the crystal's structure and ground state.", "The gap in r²SCAN is typically 20 to 30% too narrow, by our tests."], "values": {"mean_charges_e": {"In": 1.52, "Al": 2.48, "N": -2.0}, "mean_basin_volumes_Å3": {"In": 14.6, "Al": 3.9, "N": 16.2}}, "structure": {"cell": {"a": 4.707, "c": 9.184}, "sites": [["In", "4a", 0, 0, 0], ["Al", "4b", 0, 0, 0.5], ["N", "8d", 0.2985, 0.25, 0.125]], "relaxed_in": "r²SCAN", "starting_structure": "a calculated one from the Alexandria database"}, "ground_state": {"method": "r²SCAN", "program": "our DFT code", "energy_above_hull_meV_per_atom": 35, "magnetic_order": "none"}, "notes_on_the_results": {"notes": ["The remaining notes are on the crystal's structure and ground state.", "Another structure of this formula, one from the Materials Project in space group Pna2_1, lies 22 meV per atom below the crystal."]}, "run_times": {"this_property": ["Our DFT code, r²SCAN single point with Bader charges (8 atoms, 400 k-points): 11 s on 4 vCPUs (AMD EPYC)."]}}